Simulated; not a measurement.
{"formula": "Sr4SbNTe", "space_group": "Cmcm", "property": "phonon spectrum", "method": {"name": "harmonic phonons by finite displacements in r²SCAN+rVV10", "program": "The DFT code for the forces and phonopy 4.13 for the interpolation, with our own scripts for the force constants and sums", "known_error": "In our tests of r²SCAN on insulators without moments, the highest optical frequency at Γ, without any longitudinal shift, was typically 1.3% from the measured one (91 crystals) and the entropy at 298 K 1.2% (62), with nine in ten within about 6 and 4%, but one soft polar mode was 30% too low."}, "notes": ["The force constants are from frozen waves at 6 distinct wavevectors, on a superlattice that is at least 14 Å across.", "The LO–TO splitting is from Born charges and ε∞ found by perturbation theory with r²SCAN.", "The sums over the modes are given whether or not the crystal survives to each temperature, and leave out anharmonicity and thermal expansion.", "An instability between the calculated wavevectors could be missed, as could a weak one to a uniform strain.", "The Debye temperature is that of a Debye spectrum with the same mean frequency, and can lie far from the usual one, which rests on the sound waves.", "The dispersion's lines are in the reciprocal axes of the conventional cell, and run from Γ up to the wave that doubles the primitive cell. A point with * is interpolated, which is least sure for the lowest branches, and can make a real mode imaginary. At ζ = 0 the longitudinal modes have their shift for that direction.", "Wavevectors q are in the reciprocal axes of the conventional cell. After ≡ comes the shortest equivalent one.", "The values leave out spin–orbit coupling.", "The remaining notes are on the crystal's structure and ground state.", "Without spin–orbit coupling, a narrow gap in r²SCAN+rVV10 of a compound of Sb, Te, Hg or Tl can be too wide as well as too narrow."], "structure": {"cell": {"a": 7.178, "b": 16.815, "c": 7.179}, "sites": [["Sr", "4c", 0, 0.0883, 0.25], ["Sr", "4c", 0, 0.4061, 0.25], ["Sr", "8d", 0.25, 0.25, 0], ["Sb", "4c", 0, 0.89, 0.25], ["N", "4c", 0, 0.253, 0.25], ["Te", "4c", 0, 0.6083, 0.25]], "relaxed_in": "r²SCAN+rVV10", "starting_structure": "a calculated one from the Alexandria database"}, "values": {"has_imaginary_modes": false, "highest_frequency_cm-1": 449, "optical_frequencies_at_gamma_cm-1": [51, 60, 60, 70, 70, 77, 77, 78, 81, 82, 85, 86, 86, 88, 90, 93, 93, 93, 95, 97, 107, 112, 116, 121, 125, 126, 131, 135, 144, 158, 164, 164, 224, 263, 268, 320, 321, 436, 438], "frequencies_at_zone_boundary_cm-1": {"q = (1, 0, 0) ≡ (0, 1, 0)": [29, 29, 52, 60, 60, 64, 64, 73, 76, 79, 82, 82, 84, 84, 85, 85, 87, 88, 88, 89, 92, 94, 97, 97, 106, 118, 124, 124, 126, 135, 146, 157, 159, 164, 164, 224, 263, 320, 322, 324, 437, 437], "q = (0, 0, 1/2)": [43, 43, 55, 55, 69, 69, 73, 73, 76, 76, 76, 76, 80, 80, 85, 85, 92, 92, 94, 94, 96, 96, 115, 115, 116, 116, 118, 118, 143, 143, 146, 146, 150, 150, 195, 195, 250, 250, 383, 383, 415, 415], "q = (1/2, 1/2, 0)": [47, 48, 56, 58, 66, 66, 67, 74, 77, 78, 80, 80, 80, 81, 82, 83, 88, 90, 94, 94, 94, 101, 115, 116, 116, 116, 118, 124, 139, 141, 143, 146, 151, 151, 194, 194, 255, 257, 385, 385, 409, 412], "q = (1, 0, 1/2) ≡ (0, 1, 1/2)": [51, 51, 62, 62, 63, 63, 67, 67, 76, 76, 78, 78, 83, 83, 85, 85, 90, 90, 95, 95, 96, 96, 114, 114, 120, 120, 124, 124, 137, 137, 144, 144, 151, 151, 194, 194, 263, 263, 384, 384, 409, 409], "q = (1/2, 1/2, 1/2)": [57, 57, 64, 64, 66, 66, 68, 68, 75, 75, 76, 76, 82, 82, 86, 86, 90, 90, 96, 96, 106, 106, 114, 114, 118, 118, 127, 127, 140, 140, 146, 146, 152, 152, 194, 194, 243, 243, 334, 334, 449, 449]}, "dispersion_cm-1": {"(ζ, 0, 0)": {"ζ = 0": [0, 0, 0, 51, 60, 60, 70, 70, 77, 77, 81, 81, 83, 85, 86, 87, 88, 90, 93, 93, 93, 95, 107, 112, 116, 119, 121, 125, 127, 131, 135, 144, 158, 164, 168, 224, 263, 268, 321, 386, 436, 438], "ζ = 1/2*": [43, 52, 55, 62, 62, 66, 69, 74, 75, 77, 78, 79, 80, 82, 83, 86, 88, 93, 93, 93, 95, 101, 114, 116, 116, 117, 119, 123, 140, 140, 144, 146, 151, 151, 194, 195, 252, 261, 384, 385, 407, 415], "ζ = 1": [29, 29, 52, 60, 60, 64, 64, 73, 76, 79, 82, 82, 84, 84, 85, 85, 87, 88, 88, 89, 92, 94, 97, 97, 106, 118, 124, 124, 126, 135, 146, 157, 159, 164, 164, 224, 263, 320, 322, 324, 437, 437]}, "(0, ζ, 0)": {"ζ = 0": [0, 0, 0, 51, 60, 60, 70, 70, 77, 77, 78, 81, 85, 85, 86, 86, 88, 90, 93, 93, 93, 95, 97, 107, 112, 121, 125, 126, 131, 135, 138, 155, 160, 164, 164, 224, 263, 320, 321, 328, 436, 438], "ζ = 1/2*": [19, 20, 41, 55, 55, 60, 67, 67, 78, 78, 80, 81, 85, 86, 86, 87, 87, 88, 91, 92, 93, 96, 97, 102, 109, 117, 125, 126, 128, 135, 143, 157, 159, 164, 164, 224, 263, 320, 321, 326, 437, 438], "ζ = 1": [29, 29, 52, 60, 60, 64, 64, 73, 76, 79, 82, 82, 84, 84, 85, 85, 87, 88, 88, 89, 92, 94, 97, 97, 106, 118, 124, 124, 126, 135, 146, 157, 159, 164, 164, 224, 263, 320, 322, 324, 437, 437]}, "(0, 0, ζ)": {"ζ = 0": [0, 0, 0, 52, 60, 60, 70, 70, 77, 78, 80, 81, 84, 85, 86, 86, 88, 90, 93, 93, 93, 97, 107, 112, 116, 117, 121, 126, 127, 131, 135, 144, 158, 164, 167, 224, 263, 268, 320, 387, 436, 438], "ζ = 1/4*": [22, 32, 46, 52, 62, 64, 69, 72, 74, 78, 80, 80, 83, 85, 85, 87, 88, 88, 89, 93, 97, 102, 105, 113, 116, 116, 123, 123, 129, 138, 139, 145, 155, 161, 176, 215, 256, 260, 339, 396, 422, 432], "ζ = 1/2": [43, 43, 55, 55, 69, 69, 73, 73, 76, 76, 76, 76, 80, 80, 85, 85, 92, 92, 94, 94, 96, 96, 115, 115, 116, 116, 118, 118, 143, 143, 146, 146, 150, 150, 195, 195, 250, 250, 383, 383, 415, 415]}}, "density_of_states": {"bin_width_cm-1": 25, "percent_of_modes": [0, 3, 16, 31, 13, 13, 5, 3, 2, 1, 3, 0, 0, 2, 1, 1, 2, 3]}, "mean_frequency_cm-1": 137, "mean_frequency_by_element_cm-1": {"Sr": 111, "Sb": 92, "N": 340, "Te": 82}, "debye_temperature_of_the_mean_frequency_K": 262, "widest_gap_cm-1": 18, "branch_groups": [{"branches": 36, "range_cm-1": [0, 224], "kinetic_energy_percent": {"Sr": 66, "Sb": 17, "Te": 17}}, {"branches": 6, "range_cm-1": [242, 449], "kinetic_energy_percent": {"N": 95}}], "zero_point_energy_meV_per_atom": 25.4, "vibrational_free_energy_meV_per_atom": {"50 K": 24, "100 K": 18, "200 K": -8, "298 K": -44, "600 K": -201, "1000 K": -468}, "vibrational_entropy_J_per_K_mol_atoms": {"50 K": 6.5, "100 K": 17.0, "200 K": 31.4, "298 K": 40.6, "600 K": 57.6, "1000 K": 70.2}, "isochoric_heat_capacity_J_per_K_mol_atoms": {"50 K": 11.5, "100 K": 18.5, "200 K": 22.5, "298 K": 23.7, "600 K": 24.6, "1000 K": 24.8}, "isochoric_specific_heat_at_298_K_J_per_g_K": 0.271, "mean_on_site_force_constant_N_per_m": {"Sr": 74, "Sb": 65, "N": 101, "Te": 55}, "rms_displacement_along_one_axis_at_298_K_Å": {"Sr": 0.11, "Sb": 0.1, "N": 0.1, "Te": 0.105}, "rms_displacement_along_one_axis_at_0_K_Å": {"Sr": 0.046, "Sb": 0.041, "N": 0.064, "Te": 0.042}, "rms_displacement_by_axis_at_298_K_Å": {"Sr": {"a": 0.11, "b": 0.109, "c": 0.11}, "Sb": {"a": 0.104, "b": 0.091, "c": 0.104}, "N": {"a": 0.085, "b": 0.125, "c": 0.084}, "Te": {"a": 0.11, "b": 0.096, "c": 0.11}}}, "ground_state": {"method": "r²SCAN+rVV10", "program": "dft", "energy_above_hull_meV_per_atom": 26, "magnetic_order": "none"}, "notes_on_the_results": {"notes": ["The optical frequencies at Γ are without the shift of the longitudinal modes, which takes none above the highest.", "The zone's boundary is listed only where a wave doubles the cell. The softest mode there has 56% of its kinetic energy on Sr, 21% on Sb and 21% on Te, and moves the atoms mostly along a."]}, "run_times": {"this_property": ["r²SCAN+rVV10 single point, 63 runs: from 22 s (14 atoms, 128 k-points) to 75 s (28 atoms, 64 k-points) on 16 vCPUs (AMD EPYC), summing to 54 min.", "r²SCAN DFPT permittivity and Born charges with their ground state (14 atoms, 75 k-points, 6×6×6 k-mesh for the density and further k-points of its own for the field's response): 2.5 min on 16 vCPUs (AMD EPYC).", "phonopy, phonon spectrum and thermal properties from given force constants (14 atoms): 3 s on 4 vCPUs (AMD EPYC).", "phonopy, phonon density of states from given force constants (14 atoms): 2 s on 4 vCPUs (AMD EPYC).", "phonopy, phonon dispersion from given force constants (14 atoms): 2 s on 4 vCPUs (AMD EPYC).", "Together these used 15 vCPU-hours."]}}